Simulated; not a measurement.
{"formula": "K2MgHgF6", "space_group": "Fm-3m", "property": "electric field gradients and quadrupole couplings", "method": {"name": "r²SCAN", "program": "dft", "known_error": "In our tests on 74 crystals, 83 quadrupole couplings of various elements lay typically 10% from the measured ones, and within 25% four times in five, though small ones can be far off."}, "notes": ["The gradients are for atoms at rest. Vzz is the tensor's principal value of largest size.", "Spin–orbit coupling is left out, which can move the gradients at and beside Hg. In our tests it moved some heavy elements' by next to nothing, and Bi's in Bi₂Se₃ by over half.", "The remaining notes are on the crystal's structure and ground state.", "The gap of a halide in r²SCAN is typically 25 to 35% too narrow, by our tests.", "With spin–orbit coupling a gap in r²SCAN is usually too narrow, so it needn't be nearer the real one than the gap without."], "structure": {"cell": {"a": 8.477}, "sites": [["K", "8c", 0.25, 0.25, 0.25], ["Mg", "4a", 0, 0, 0], ["Hg", "4b", 0.5, 0.5, 0.5], ["F", "24e", 0.2323, 0, 0]], "relaxed_in": "r²SCAN", "starting_structure": "a calculated one from the Alexandria database"}, "values": {"sites": {"K": {"Vzz_1e21_V_per_m2": 0.0}, "Mg": {"Vzz_1e21_V_per_m2": 0.0}, "Hg": {"Vzz_1e21_V_per_m2": 0.0}, "F": {"Vzz_1e21_V_per_m2": 7.3, "asymmetry": 0.0, "Vzz_axis": "along ⟨100⟩ (towards a neighbouring Mg)"}}}, "ground_state": {"method": "r²SCAN", "program": "dft", "energy_above_hull_meV_per_atom": 29, "magnetic_order": "none"}, "notes_on_the_results": {"notes": ["Among the atoms of F, Vzz lies along 3 different directions.", "By Löwdin's projections, F's p orbital along the axis of Vzz holds 1.87 electrons, and the two across it 1.97 each on average. These counts move charge from anions to cations, so they compare only between sites with like neighbours, and to about 0.03 electron. In our tests an imbalance of under 0.2 electron followed the gradient poorly."]}, "run_times": {"this_property": ["r²SCAN single point with electric field gradients (10 atoms, 7×7×7 k-mesh): 10 s on 4 vCPUs (Intel Xeon).", "r²SCAN single point (10 atoms, 7×7×7 k-mesh): 11 s on 4 vCPUs (Intel Xeon).", "Together these used 84 vCPU-seconds."]}}